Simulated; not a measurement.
{"formula": "Zn2GaPN4", "space_group": "I-4", "property": "point defect", "of": {"defect": "Al on Zn's site", "site": ["Zn", "2a", 0, 0, 0]}, "method": {"name": "HSE06 supercell at one k-point, with the atoms held where r²SCAN left them after a search in PBEsol, and corrected for its size", "program": "VASP 6.6.1, with our DFT code for the band gap and the permittivities, and pydefect 0.10.1 for the correction", "known_error": "Twenty donors' levels were 0.13 eV from measured ones on average, but the eight deeper than 0.1 eV were 0.3 off and the worst 1.2."}, "notes": ["Charges from +1 to −1 were calculated, in a supercell of 80 atoms whose images lie 9.6 Å apart. There, at one mean-value k-point, away from Γ, VASP relaxed nine defect structures with PBEsol, and then, with r²SCAN, the best at each charge that the defect held. A relaxation stops, often at its first step in the second functional, once it is predicted to gain under 4 meV more in the first or 8 meV in the second, and that gain is counted. One that runs out of steps may have up to 50 meV left. The size correction (after Kumagai and Oba) uses a static permittivity of 9.9 to 10.0 by axis. Of two sites it is on the one that is lowest at a charge of +1, by 0.43 eV in PBEsol. Its other charges were started only there, and on another site its levels may differ.", "Only the nearest neighbours are listed, so longer bonds may be left out.", "The remaining notes are on the crystal's structure and ground state.", "The gap in r²SCAN is typically 20 to 30% too narrow, by our tests."], "caution": "Some of these results are doubtful; see the notes after them.", "values": {"host_band_gap_eV": 3.88, "stable_charges": [1, 0], "transition_levels": [{"charges": "+1/0", "above_valence_band_eV": 3.84, "below_conduction_band_eV": 0.04, "kind": "shallow donor"}]}, "structure": {"cell": {"a": 4.471, "c": 8.479}, "sites": [["Zn", "2a", 0, 0, 0], ["Zn", "2c", 0, 0.5, 0.25], ["Ga", "2b", 0, 0, 0.5], ["P", "2d", 0, 0.5, 0.75], ["N", "8g", 0.2047, 0.7216, 0.6363]], "relaxed_in": "r²SCAN", "starting_structure": "a calculated one from the Alexandria database"}, "ground_state": {"method": "r²SCAN", "program": "our DFT code", "energy_above_hull_meV_per_atom": 12, "magnetic_order": "none"}, "notes_on_the_results": {"notes": ["VASP then ran HSE06 on two of the defect's structures and on the perfect cell, with the atoms held. Those are the states that were stable in r²SCAN or might become so, and the hybrid hasn't tested any other charge. The valence-band top is the perfect cell's highest level, moved by r²SCAN's step from its k-point to the true top, and the gap of 3.9 eV is HSE06's by our DFT code.", "As the Fermi level rises through the gap, the defect's charge goes from +1 to 0. (+1/0) is shallow: no deeper state of its electron was found, and a hydrogen-like model with a calculated band mass of 0.3 free-electron masses binds it by roughly 0.041 eV. No negative state was found to be stable in the gap.", "Counting from the valence-band top, the study from r²SCAN's energies, in the same gap, has (+1/0) shallow, about 0.041 eV from the conduction-band bottom by a hydrogen-like model.", "At a charge of +1, it has 4 N at 1.90 Å, where Zn had 4 N at 2.02 Å.", "In HSE06 some of the charge is in a band at a charge of 0, so that state is left out.", "At a charge of −1 the extra electrons spread widely from each of the search's usual starting structures that settled in PBEsol, whose conduction band lies too low. So three distorted starting structures were relaxed again at a k-point where that band lies 0.96 eV higher. The lowest structure that kept those electrons localised was relaxed in r²SCAN at the usual k-point, and kept them there too.", "These further numbers aren't settled. A state at a charge of 0 isn't counted, since some of the charge is in a band. If it is counted, then by HSE06's own states, at +1 and 0, (+1/0) lies 0.32 eV inside the conduction band. The energy of so spread an electron depends on the cell. At its one k-point, the perfect crystal's lowest empty level lies 0.70 eV above the conduction-band bottom, and the electron gains up to 0.15 eV by exchange with itself.", "A shallow level's depth isn't the hybrid's own, since the model takes its mass and permittivity from the study in r²SCAN. HSE06 often makes so wide a gap too narrow, by a few tenths of an eV or, in the widest, by over 2 eV, so levels may lie further from one edge or both than is given, and one just inside the true gap may be missed.", "The remaining notes are on the crystal's structure and ground state.", "The crystal lies 12 meV per atom above another structure of this formula, one from our own calculations in space group Pc."]}, "run_times": {"this_property": ["Our DFT code, r²SCAN single point (8 atoms, 5×5×5 k-mesh): 6 s on 4 vCPUs (AMD EPYC).", "Our DFT code, HSE06 single point with band energies (8 atoms, 5×5×5 k-mesh, bands at 3 k-points): 32 s on 16 vCPUs (AMD EPYC).", "Our DFT code, r²SCAN single point with band energies (8 atoms, 245 k-points, bands at 4 k-points): 9 s on 4 vCPUs (AMD EPYC).", "Our DFT code, r²SCAN DFPT Γ-point phonons, permittivity and Born charges with their ground state (8 atoms, 5×5×5 k-mesh, further k-points of its own for the field's response): 9 s on 16 vCPUs (AMD EPYC).", "pydefect, finite-size charge corrections, 10 runs: 2 to 3 s each on 4 vCPUs (AMD EPYC), summing to 26 s.", "Its runs, timed or not, include those on the perfect crystal, and the semilocal search for the defect's structures."]}}